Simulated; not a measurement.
{"formula": "CsVO3", "space_group": "Pbcm", "property": "the gap in a hybrid that is tuned to an exact condition in this crystal", "method": {"name": "an optimally tuned hybrid, starting from the crystal as relaxed in r²SCAN", "program": "Our DFT code; Quantum ESPRESSO 7.5 and the patched development version 8.0dev_s227 for the tuning; Wannier90 4.0.3", "run_in": "an optimally tuned hybrid with spin–orbit coupling", "in_general": "It is a PBE-based variant of Wing et al.'s hybrid (arXiv:2012.03278). Exact exchange has a share 1/ε∞ at long range. At short range it is tuned until removing an electron from a valence Wannier function costs its level's depth. Elements beyond Ni bring spin–orbit coupling. On 16 simple solids' measured cells, ours missed measured gaps by 0.13 eV on average, 0.4 at worst, allowing for omitted zero-point motion. Quantum ESPRESSO gives the energies, Wannier90 the function, pydefect the images' term and our DFT code the bands. Our own scripts find the share and the function's level and spread, and take spin–orbit coupling and off-mesh edges from a simpler hybrid.", "caveats": ["With r²SCAN's permittivity in place of a hybrid's, this version's gaps lay 0.1 eV under the published method's on average in 16 solids, and 0.3 eV under at most."]}, "notes": ["The crystal as relaxed in r²SCAN was calculated, with no atom moved, in a hybrid based on PBE whose share of exact exchange changes smoothly with the distance between electrons, from one value to another, and is half-way at 1.3 Å. That distance, set by a range parameter of 0.2 per bohr, is held fixed. Quantum ESPRESSO and Wannier90 tuned the share, and our DFT code gave the bands.", "The share at short range was tuned on a Wannier function of the topmost isolated valence bands (8 per formula unit), the one whose mean level was highest in a first trial. Its centre is at O, and its spread is 1.55 Å²."], "values": {"band_gap_by_the_optimally_tuned_hybrid_in_eV": 5.69, "excess_of_the_least_direct_gap_over_the_band_gap_by_the_optimally_tuned_hybrid_in_eV": 0.03, "tuned_share_of_exact_exchange_at_short_range_in_%": 21.7, "spread_of_the_Wannier_function_that_it's_tuned_on_in_Å²": 1.55}, "structure": {"cell": {"a": 5.458, "b": 12.305, "c": 5.783}, "sites": [["Cs", "4d", 0.0859, 0.0977, 0.25], ["V", "4d", 0.4494, 0.8279, 0.25], ["O", "4c", 0.4588, 0.25, 0], ["O", "4d", 0.1514, 0.8471, 0.25], ["O", "4d", 0.4102, 0.4451, 0.25]], "relaxed_in": "r²SCAN", "starting_structure": "a measured one from the Crystallography Open Database"}, "notes_on_the_results": {"notes": ["At long range the share is 32.4%, the inverse of the electronic permittivity, which by perturbation theory in r²SCAN is 3.08, the mean of the principal values 2.93, 3.07 and 3.25.", "In exact theory, taking an electron out of the highest filled level costs just that level's depth. A solid's bands are too spread out to show whether a hybrid obeys this, so it is asked of the function. In a cell of 80 atoms, with 0.58 eV added for the hole's periodic images, taking the electron out cost 0.15 eV more than the depth at a share of 18%, and 0.45 eV less than the depth at a share of 33%. A straight line through those gives the tuned share, 21.7%. An error of a tenth in the images' term would move that by 1.5 points.", "Band gap in the tuned hybrid, with spin–orbit coupling: 5.69 eV, indirect, from a point near k = (0.5, 0, 0.36) to the zone-boundary point k = (0.5, 0, 0). The least direct gap is 5.73 eV, at the zone-boundary point k = (0.5, 0, 0). Without the coupling the band gap is the same. The change that the coupling makes was found on a coarser k-mesh. Here k is in the reciprocal axes of the conventional cell."]}, "run_times": {"this_calculation": ["Our DFT code, r²SCAN DFPT permittivity and Born charges with their ground state (20 atoms, 24 k-points, further k-points of its own for the field's response): 8 s on 16 vCPUs (AMD EPYC).", "pydefect, image-charge correction: 1 s on 4 vCPUs (AMD EPYC).", "Our DFT code, PBE-based global hybrid single point with band energies, 2 runs (20 atoms, bands at 7 k-points): 69 s (12 k-points) and 2.5 min (18 k-points) on 16 vCPUs.", "Our DFT code, range-separated hybrid single point, 2 runs (20 atoms): 36 s (12 k-points) and 70 s (18 k-points) on 16 vCPUs (Intel Xeon).", "Our DFT code, r²SCAN+SOC single point with band energies (20 atoms, 18 k-points, with a search for the band edges over many further k-points): 21 s on 16 vCPUs (Intel Xeon).", "Our DFT code, PBE-based global hybrid+SOC single point with band energies (20 atoms, 12 k-points, bands at 2 k-points): 3.0 min on 32 vCPUs (AMD EPYC)."]}}